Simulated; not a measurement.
{"formula": "BaAg2SnSeS3", "space_group": "P1", "property": "point defect", "of": {"defect": "Se vacancy"}, "method": {"name": "r²SCAN+rVV10 supercell at one k-point, searched from several starting structures in PBEsol, corrected for its size, and set against HSE06's band edges", "program": "VASP 6.6.1, with our DFT code for the band edges and the permittivity, and pydefect 0.10.1 for the correction", "known_error": "Seven anion vacancies' levels were 0.6 eV from measured ones on average; formation energies were 0.5 eV off for Schottky and Frenkel pairs, nearly all in halides, and a like calculation of neutral oxygen vacancies was 0.8 eV off."}, "notes": ["Charges from +2 to 0 were calculated, in a supercell of 48 atoms whose images lie 10.9 Å apart. There, at one mean-value k-point, away from Γ, VASP relaxed six defect structures with PBEsol, and then, with r²SCAN+rVV10, the best at each charge that the defect held. A relaxation stops, often at its first step in the second functional, once it is predicted to gain under 4 meV more in the first or 8 meV in the second, and that gain is counted. One that runs out of steps may have up to 50 meV left. The size correction (after Kumagai and Oba) uses a static permittivity of 10.1 to 14.6 by axis.", "The remaining notes are on the crystal's structure and ground state.", "r²SCAN+rVV10 puts Cu's and Ag's filled d levels too high, so such a compound's gap is typically 0.6 to 1.1 eV too narrow, and can close."], "caution": "Some of these results are doubtful; see the notes after them.", "values": {"host_band_gap_eV": 1.21, "stable_charges": [0], "further_charges_may_be_stable": true, "transition_levels": [], "formation_energy_with_fermi_level_at_valence_band_top_eV": {"0": 1.2}, "formation_energy_with_fermi_level_in_mid_gap_eV": 1.2, "growth_for_these_energies": {"favours_the_defect": "most", "chemical_potentials_from_elements_at_0_K_eV": {"Se": -0.46}, "in_equilibrium_with": ["elemental Ag", "solid BaAg₂SnS₄ from the Materials Project", "solid BaAg₂SnSe₄ from the Materials Project", "solid BaSnS₃ from the Materials Project"]}, "opposite_growth": {"chemical_potentials_from_elements_at_0_K_eV": {"Se": -0.02}, "in_equilibrium_with": ["solid BaAg₂SnS₄ from the Materials Project", "solid BaAg₂SnSe₄ from the Materials Project", "solid BaSnS₃ from the Materials Project", "solid AgSe₂ (structure by analogy)"], "adds_to_formation_energy_eV": 0.44}}, "structure": {"cell": {"a": 6.4, "b": 6.44, "c": 6.487, "alpha": 115.2, "beta": 111.86, "gamma": 101.19}, "sites": [["Ag", "1a", 0, 0, 0], ["Ag", "1a", 0.3861, 0.356, 1.0005], ["Ba", "1a", 0.7019, 0.1931, 0.512], ["Sn", "1a", 0.1956, 0.6853, 0.4907], ["Se", "1a", 0.2312, 0.7214, 0.9069], ["S", "1a", 0.1741, 0.0612, 0.5101], ["S", "1a", 0.5612, 0.6531, 0.4849], ["S", "1a", 0.8306, 0.3162, 0.105]], "relaxed_in": "r²SCAN+rVV10", "starting_structure": "a calculated one from the Open Quantum Materials Database"}, "ground_state": {"method": "r²SCAN+rVV10", "program": "our DFT code", "energy_above_hull_meV_per_atom": 4, "magnetic_order": "none"}, "notes_on_the_results": {"notes": ["Aligned by the mean electrostatic potential, HSE06's valence-band top lies 0.37 eV below r²SCAN+rVV10's, and its conduction-band bottom 0.21 eV above r²SCAN+rVV10's, whose gap is 0.62 eV with the supercell's settings. These values leave out spin–orbit coupling, which hardly changes the ground state's gap. Unless it is said below, a deep level stays put while those edges move, so its depth changes by that edge's shift.", "The defect is neutral at every Fermi level, with no level in the gap.", "At a charge of 0, its nearest Sn (at first 2.53 Å away) moves about 0.55 Å inwards, and its 2 nearest Ag (at first 2.56 to 2.93 Å away) move by up to 0.1 Å outwards and 0.4 Å inwards.", "These energies put the crystal 4 meV per atom above its competing phases of other formulas, which is within the functional's error, so it is taken as level with them, which narrows the chemical potentials' range or fixes them.", "No run was made at a negative charge, since the search stops where PBEsol shows no level of the defect's own for more electrons, so such a state isn't ruled out."]}, "run_times": {"this_property": ["Our DFT code, r²SCAN single point (8 atoms, 4×4×4 k-mesh): 13 s on 4 vCPUs (AMD EPYC).", "Our DFT code, r²SCAN single point (8 atoms, 6×6×6 k-mesh): 13 s on 16 vCPUs (AMD EPYC).", "Our DFT code, r²SCAN single point with band energies (8 atoms, 5×5×5 k-mesh, bands at 373 k-points): 24 s on 16 vCPUs (AMD EPYC).", "Our DFT code, r²SCAN single point with band energies, 2 runs (8 atoms, 5×5×5 k-mesh): 21 s (bands at 15 k-points) and 25 s (bands at 30 k-points) on 4 vCPUs (AMD EPYC).", "Our DFT code, HSE06 single point with band energies (8 atoms, 100 k-points, bands at 2 k-points): 5.1 min on 16 vCPUs (AMD EPYC).", "Our DFT code, r²SCAN single point with band energies (8 atoms, 5×5×5 k-mesh, bands at 4 k-points): 26 s on 4 vCPUs (AMD EPYC).", "Our DFT code, r²SCAN DFPT Γ-point phonons, permittivity and Born charges with their ground state (8 atoms, 5×5×5 k-mesh, further k-points of its own for the field's response): 73 s on 16 vCPUs (AMD EPYC).", "pydefect, finite-size charge corrections, 3 runs: 3 s each on 4 vCPUs (AMD EPYC), summing to 9 s.", "Its runs, timed or not, include those on the perfect crystal, and any on an element, but not those behind its hull of competing phases."]}}